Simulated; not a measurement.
{"formula": "Ca2MgIr4Sn3", "space_group": "P-4m2", "property": "orbital make-up of the electronic states", "method": {"name": "r²SCAN, with Löwdin's projections of the states", "program": "our DFT code", "known_error": "In our tests on 61 crystals, our DFT code and VASP agreed within 0.05 eV on a centre and 1 point on a share nine times in ten, but another choice of orbitals often changes a share by 10 to 60% of itself, and typically moves a centre by 0.1 eV, or by 0.3 for an early metal's d and 0.7 for a metal's p."}, "notes": ["Our DFT code projects the states on free atoms' orbitals, made orthogonal by Löwdin's method, and our own script averages over energy, so counts and shares are approximate.", "A shell's centre is the mean energy of the middle 80% of its filled states, over all its element's atoms, and its marks are the means around their 10% and 90% points. Its count includes its share of the bonds, so a formally empty shell has one too.", "Energies are from the Fermi level, and states are counted down to −12 eV, or −17 for Sn 5s and Sn 5p. A shell may have gaps between its marks, so its centre is a mean and needn't be a level. Weight in a distant band can pull a mark far out, and the centre too.", "Densities of states are of both spins, and are converged to about 5%, except beside narrow peaks and in dips. Those at the Fermi level are averaged over about 0.1 eV, so beside a steep edge they take in its tail.", "The rest of the states lies in shells that aren't named, such as most elements' outer s, or in no orbital, as between the atoms. Most metals' empty p shells aren't projected on, so their neighbours' counts and shares take in part of that weight.", "The empty d shell of Ca is projected on for the shares, and not for the counts.", "The d shell of Ca is wide enough to take in part of the neighbours' states, so its weight at the Fermi level can be too high.", "These states are calculated without spin–orbit coupling, which would split Ir 5d and Sn 5p."], "values": {"filled_shells": {"Ir 5d": {"electrons_per_atom": 8.4, "centre_eV": -2.35, "lower_mark_eV": -4.2, "upper_mark_eV": -1.1}, "Sn 5s": {"electrons_per_atom": 1.5, "centre_eV": -8.15, "lower_mark_eV": -9.4, "upper_mark_eV": -3.3}, "Sn 5p": {"electrons_per_atom": 3.0, "centre_eV": -3.56, "lower_mark_eV": -5.4, "upper_mark_eV": -0.9}}, "states_at_the_fermi_level_per_eV_per_atom": 0.41, "mean_states_per_eV_per_atom_in_ranges_from_the_fermi_level": {"−1.5 to 0 eV": 0.63, "−0.3 to 0 eV": 0.41, "0 to 0.3 eV": 0.38, "0 to 1.5 eV": 0.44}, "shares_at_the_fermi_level_percent": {"Ir 5d": 41, "Sn 5p": 25, "Ca 3d": 12, "Sn 5s": 5, "the rest": 17}, "states_at_the_fermi_level_per_eV_per_atom_of_its_element": {"Ca 3d": 0.24, "Ir 5d": 0.42, "Sn 5s": 0.064, "Sn 5p": 0.34}}, "structure": {"cell": {"a": 4.305, "c": 11.274}, "sites": [["Ca", "2g", 0, 0.5, 0.2523], ["Mg", "1a", 0, 0, 0], ["Ir", "1c", 0.5, 0.5, 0.5], ["Ir", "1d", 0, 0, 0.5], ["Ir", "2g", 0, 0.5, 0.8614], ["Sn", "1b", 0.5, 0.5, 0], ["Sn", "2g", 0, 0.5, 0.631]], "relaxed_in": "r²SCAN", "starting_structure": "a calculated one from the Alexandria database"}, "ground_state": {"method": "r²SCAN", "program": "our DFT code", "energy_above_hull_meV_per_atom": 52, "magnetic_order": "none"}, "notes_on_the_results": {"notes": ["Within 1.5 eV of the Fermi level the density of states, per eV and atom and averaged over about 0.1 eV, is highest (1.40) at the lower end of that range. Within 1.5 eV of the Fermi level it is lowest (0.37) at +0.25 eV."]}, "run_times": {"this_property": ["Our DFT code, r²SCAN single point with density of states, 2 runs (10 atoms, 256 k-points, 1,350-point k-mesh for the density of states): 30 to 34 s each on 16 vCPUs (AMD EPYC).", "Of these, the runs added for the analysis of the shells (methods run: r²SCAN) used 9.1 vCPU-minutes.", "Of these, the runs added for the analysis of the Fermi level (methods run: r²SCAN) used 8.0 vCPU-minutes.", "A calculation may also rest on runs that weren't added for it."]}}